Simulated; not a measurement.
{"formula": "InN", "space_group": "P6_3mc", "property": "a dopant's or impurity's charge states, levels and formation energy", "of": {"defect": "Na on In's site"}, "series": ["Guests on In's site in InN (P6_3mc)", "Na on In's site in different crystals"], "results": {"r²SCAN": {"method": {"name": "r²SCAN supercell at one k-point, searched from several starting structures in PBEsol, corrected for its size, and set against HSE06's band edges, with the energies of the states that are stable or nearly so from a larger supercell of 140 atoms at four k-points", "program": "VASP 6.6.1 for the supercells and the alignment of the band edges, and our DFT code for the host's permittivities, gap in HSE06 and competing phases, with our own scripts for the search, the relaxations and the size correction", "known_error": "As it's run here, against 16 measured levels of s and p elements on a site (12 in Si or Ge), this method was 0.09 eV off on average, or 7% of the gap (34% at worst), where guessing mid-gap is 31% off. That passed our mark. It gave no value for 2 more. For impurities of all sorts it missed our pass mark in Ge, since it lacked over a fifth of the levels and it often mistook the change from one guest to another: 29 levels were 24% of the gap off on average, and mostly too high. The tests of the method as it's run here weren't blind: the calculation, and our rules for which values count, were refined after results on those cases had been seen, though nothing was fitted to them. Formation energies were checked only for 8 interstitial 3d metals in Si, and were 0.43 eV (16%) from measured ones on average, and mostly too low.", "formation_energies": "They are VASP's, all raised by 0.07 eV, which is our DFT code's difference from it on single points at a charge of −1, each with its own elements. That is because VASP's PAW files here are lighter."}, "values": {"host_band_gap_in_HSE06_eV": 0.68, "stable_charges": null, "transition_levels": [{"charges": "0/-1", "above_valence_band_eV": null, "below_conduction_band_eV": null}], "formation_energy_with_fermi_level_at_valence_band_top_eV": {"0": null, "-1": null, "-2": 6.4}, "formation_energy_with_fermi_level_in_mid_gap_eV": null, "growth_for_these_energies": {"chemical_potentials_from_elements_at_0_K_eV": {"Na": -0.84, "In": 0.0}, "in_equilibrium_with": ["elemental In", "solid NaIn₄ (structure by analogy)"]}, "unpaired_electrons": {"0": 2, "-1": 1}}, "bader_charges": {"method": "Bader's partition of r²SCAN's density in our DFT code, on VASP's structures and spins, in units of e. They are usually much smaller than formal charges.", "by_the_cell's_charge": {"0": {"guest": 0.83, "atom_that_it_replaces": 1.56, "nearest_neighbours": [{"element": "N", "count": 4, "mean_charge": -1.44, "in_the_perfect_crystal": -1.56}]}, "−1": {"guest": 0.83, "atom_that_it_replaces": 1.56, "nearest_neighbours": [{"element": "N", "count": 4, "mean_charge": -1.51, "in_the_perfect_crystal": -1.56}]}}}, "second_code": {"method": "Our DFT code repeated the stable states in r²SCAN as single points on VASP's structures and spins, with its own PAW files and its own energies of the elements. It then searched each for a lower electronic state, with the spin free and the atoms held. The structures, the band edges, any change in a larger supercell and any hydrogen-like estimate are taken from the first calculation, so those aren't checked.", "search_by_charge": {"0": "It found no state more than 0.05 eV lower.", "−1": "It found no state more than 0.05 eV lower."}}}, "HSE06": {"method": {"name": "HSE06 supercell at one k-point, with the atoms relaxed from where r²SCAN left them after a search in PBEsol, and corrected for its size, with r²SCAN's changes of energy in a larger supercell of 140 atoms at four k-points", "program": "Our DFT code, after the semilocal runs in VASP 6.6.1, with our own scripts for the search, the relaxations and the size correction", "known_error": "As it's run here, against 18 measured levels of s and p elements on a site (13 in Si or Ge), this method was 0.08 eV off on average, or 9% of the gap (36% at worst), and mostly too high, where guessing mid-gap is 32% off. That passed our mark. For impurities of all sorts it missed our pass mark in Ge, since it lacked over a fifth of the levels and it often mistook the change from one guest to another: 30 levels were 24% of the gap off on average, and mostly too high. The tests of the method as it's run here weren't blind: the calculation, and our rules for which values count, were refined after results on those cases had been seen, though nothing was fitted to them."}, "values": {"host_band_gap_eV": 0.68, "stable_charges": [0, -1], "further_charges_may_be_stable": true, "transition_levels": [{"charges": "0/-1", "above_valence_band_eV": 0.56, "below_conduction_band_eV": 0.12}]}}, "DD-RSH-CAM": {"method": {"name": "DD-RSH-CAM supercell at one k-point, with the atoms relaxed from where r²SCAN left them after a search in PBEsol, and corrected for its size, with r²SCAN's changes of energy in a larger supercell of 140 atoms at four k-points", "program": "Our DFT code, after the semilocal runs in VASP 6.6.1, with our own scripts for the search, the relaxations and the size correction", "known_error": "As it's run here, against 16 measured levels of s and p elements on a site (13 in Si or Ge), this method was 0.10 eV off on average, or 10% of the gap (42% at worst), and mostly too high, where guessing mid-gap is 31% off. That passed our mark. It gave no value for 2 more. For impurities of all sorts it missed our pass mark in Ge, since it lacked over a fifth of the levels and it often mistook the change from one guest to another: 30 levels were 23% of the gap off on average, and mostly too high. The tests of the method as it's run here weren't blind: the calculation, and our rules for which values count, were refined after results on those cases had been seen, though nothing was fitted to them."}, "values": {"host_band_gap_eV": 0.68, "stable_charges": [0], "further_charges_may_be_stable": true, "transition_levels": []}}}, "formation_energy_from_the_elements_in_mid_gap": {"about": "The guest comes from its element at 0 K, and any atom that it replaces returns to its own, so no compound limits their chemical potentials. The Fermi level is in the middle of HSE06's gap, and each method has its own lowest charge there. The elements have r²SCAN's structures and magnetic orders in each method, but for weak moments and moves worth under 0.05 eV, and any change that r²SCAN found in a larger supercell is added in each. Unless it's noted otherwise, the r²SCAN and rev-vdW-DF2 values are VASP's, shifted by our DFT code's difference from it on single points in r²SCAN. The HSE06 value comes from the same code and supercells as its levels, with no dispersion forces. The rev-vdW-DF2 value comes from single points in VASP on r²SCAN's structures and spins, at each charge within 0.5 eV of the lowest in r²SCAN. HSE06's and rev-vdW-DF2's formation energies haven't been checked against measurements.", "r²SCAN": {"no_value": "It isn't settled in this method."}, "HSE06": {"program": "our DFT code", "charge": 0, "energy_eV": 3.92, "by_charge_with_fermi_level_at_valence_band_top_eV": {"0": 3.92, "−1": 4.47}}, "rev-vdW-DF2": {"no_value": "It isn't settled in this method."}}, "explaining_quantities": {"about": "These are for the first supercell, and the charges that came out stable, except those whose energy is only an estimate. Each functional relaxes from the last one's structure, and stops once it's predicted to gain under 8 meV more (16 in r²SCAN, after its first step), so distances may be a few hundredths of an Å off its own minimum, or still the last one's. One k-point can split bonds that should be equal, by as much as 6% for a soft centre in a narrow gap, and so a splitting of that size doesn't show a real distortion. A guest's move off its site may be false too. Orbitals are Kohn–Sham ones at the supercell's one k-point, which misses the band edges, and count from that functional's own valence-band top with no correction for the cell's charge, so they aren't transition levels. The nearest atoms needn't all be bonded.", "host_band_edges_on_r²SCAN's_structure_with_the_mean_potentials_aligned": {"r²SCAN": {"valence_band_top_eV": 0.0, "conduction_band_bottom_eV": 0.08}, "HSE06": {"valence_band_top_eV": -0.49, "conduction_band_bottom_eV": 0.19}}, "host_static_permittivity_in_HSE06_principal_values": [12.0, 12.0, 13.5], "r²SCAN": {"moments_and_shares": "within VASP's atomic spheres", "nearest_atoms_of_the_replaced_atom_Å": {"N": [2.16, 2.16, 2.16, 2.17]}, "by_charge": {"0": {"is_settled": false, "nearest_atoms_Å": {"N": [2.31, 2.31, 2.31, 2.32]}, "guest_off_its_site_Å": 0.02, "largest_move_of_a_host_atom_Å": 0.18, "the_cell's_moment_μB": 2, "moment_on_the_guest_μB": 0.01, "highest_filled_orbital": {"eV": -0.07, "percent_on_the_guest": 1}, "lowest_empty_orbital": {"eV": 0.19, "percent_on_the_guest": 1}}, "-1": {"is_settled": false, "nearest_atoms_Å": {"N": [2.29, 2.29, 2.29, 2.32]}, "guest_off_its_site_Å": 0.02, "largest_move_of_a_host_atom_Å": 0.18, "the_cell's_moment_μB": 1, "moment_on_the_guest_μB": 0.0, "highest_filled_orbital": {"percent_on_the_guest": 1}, "lowest_empty_orbital": {"eV": 0.38, "percent_on_the_guest": 1}}}}, "HSE06": {"moments_and_shares": "Hirshfeld's and Voronoi's, in our DFT code", "nearest_atoms_of_the_replaced_atom_Å": {"N": [2.16, 2.16, 2.16, 2.17]}, "by_charge": {"0": {"nearest_atoms_Å": {"N": [2.32, 2.33, 2.41, 2.44]}, "guest_off_its_site_Å": 0.02, "largest_move_of_a_host_atom_Å": 0.29, "the_cell's_moment_μB": 2, "moment_on_the_guest_μB": 0.05, "highest_filled_orbital": {"eV": -0.09, "percent_on_the_guest": 2}, "lowest_empty_orbital": {"eV": 0.98, "percent_on_the_guest": 5}}, "-1": {"nearest_atoms_Å": {"N": [2.31, 2.31, 2.33, 2.42]}, "guest_off_its_site_Å": 0.02, "the_cell's_moment_μB": 1, "moment_on_the_guest_μB": 0.02, "highest_filled_orbital": {"eV": 0.09, "percent_on_the_guest": 3}, "lowest_empty_orbital": {"eV": 1.34, "percent_on_the_guest": 4}}}}, "DD-RSH-CAM": {"moments_and_shares": "Hirshfeld's and Voronoi's, in our DFT code", "nearest_atoms_of_the_replaced_atom_Å": {"N": [2.16, 2.16, 2.16, 2.17]}, "by_charge": {"0": {"nearest_atoms_Å": {"N": [2.3, 2.3, 2.42, 2.44]}, "guest_off_its_site_Å": 0.03, "largest_move_of_a_host_atom_Å": 0.29, "the_cell's_moment_μB": 2, "moment_on_the_guest_μB": 0.05, "highest_filled_orbital": {"eV": -0.12, "percent_on_the_guest": 2}, "lowest_empty_orbital": {"eV": 1.53, "percent_on_the_guest": 6}}}}}, "structure": {"host": {"relaxed_in": "r²SCAN", "relaxed_by": "our DFT code", "cell": {"a": 3.547, "c": 5.722}, "sites": [["In", "2b", "1/3", "2/3", 0], ["N", "2b", "1/3", "2/3", 0.3794]], "starting_structure": "a measured one from the Crystallography Open Database"}, "defect_in_r²SCAN": {"supercell_vectors_Å": [[10.642, 0.0, 0.0], [5.321, 9.217, 0.0], [0.0, 0.0, 11.444]], "the_16_nearest_atoms_from_the_guest_by_charge_Å": {"0, not settled": [["N", 1.9, -1.09, -0.72], ["N", 0.01, 2.2, -0.71], ["N", -0.01, 0.01, 2.31], ["N", -1.91, -1.1, -0.73], ["In", 0.0, 2.03, -2.85], ["In", 1.78, -1.04, -2.84], ["In", 1.77, -1.02, 2.86], ["In", -1.78, -1.04, -2.86], ["In", -1.78, -1.02, 2.87], ["In", 0.0, 2.05, 2.88], ["In", 3.55, 0.02, 0.03], ["In", 1.78, -3.07, 0.02], ["In", -3.55, 0.03, 0.04], ["N", 0.0, -0.02, -3.55], ["In", -1.76, -3.08, 0.03], ["In", 1.79, 3.07, 0.04]], "-1, not settled": [["N", 0.01, 2.17, -0.73], ["N", 1.89, -1.08, -0.73], ["N", -0.01, -0.01, 2.29], ["N", -1.91, -1.1, -0.74], ["In", 0.0, 2.02, 2.85], ["In", 0.0, 2.05, -2.84], ["In", 1.77, -1.03, -2.84], ["In", 1.75, -1.01, 2.86], ["In", -1.75, -1.02, 2.88], ["In", -1.77, -1.02, -2.87], ["In", 1.77, 3.05, 0.01], ["In", -1.74, 3.07, 0.01], ["In", 3.54, 0.0, 0.02], ["In", -3.54, 0.02, 0.03], ["In", 1.79, -3.05, 0.01], ["In", -1.75, -3.08, 0.03]]}}}, "notes": {"on all the methods": ["Charges from 0 to −2 were calculated, in a supercell of 72 atoms whose images lie 10.6 Å apart. There, at one mean-value k-point, away from Γ, VASP relaxed 19 defect structures with PBEsol, and then, with r²SCAN, the best at each charge that the defect held. A relaxation stops, often at its first step in the second functional, once it is predicted to gain under 4 meV more in the first or 8 meV in the second (16 after its first step), and that gain is counted. One that runs out of steps may have up to 50 meV left. The size correction (after Kumagai and Oba) uses a static permittivity of 12.0 to 13.5 by axis, from our DFT code's perturbation theory with HSE06. That permittivity may not be converged. Of the structures in PBEsol, 8 began from random distortions, at charges of 0 and −1. Where PBEsol left other forms near the best there, the lowest few were relaxed in r²SCAN too. That stage found no clearly lower state that is counted.", "No run was made at a positive charge, since the search stops where PBEsol shows no level of the defect's own for more holes, so such a state isn't ruled out.", "The closed shell at a charge of −2 didn't come out stable, but may be, since in r²SCAN the size correction and the valence-band top's move to HSE06's come to over two thirds of its level's height.", "Only the nearest neighbours are listed, so longer bonds may be left out.", "Every value leaves out spin–orbit coupling.", "The host was relaxed with its symmetry kept. On a coarser k-mesh that both codes took, VASP's gap with the supercell's PAW files differs from our DFT code's in HSE06 by −0.010 eV (−1.4%), and in DD-RSH-CAM by +0.002 eV (+0.3%).", "DD-RSH-CAM's share of exact exchange comes from the electronic permittivity in HSE06, since r²SCAN nearly closes the gap, and wasn't made self-consistent. Fitted to the screening in the random-phase approximation on r²SCAN's bands, its inverse range is 1.35 Å⁻¹.", "The search can still miss a lower structure. In 91 settled defects of a random sample, twelve further random starting structures at each charge that they held lowered the least energy at some Fermi level by over 0.1 eV in 11, in r²SCAN's first supercell. The median of those falls was 0.4 eV (17% of the gap), and the largest 1.9 eV. Counting unstable charges too, 27 of 424 states fell by over 0.1 eV. This record's values include no such further random structures.", "To scale any error here, 0.1 eV is 15% of this crystal's gap in HSE06. The tests and other runs of ours that the methods' notes cite mostly used earlier builds of the programs."], "on r²SCAN": ["Aligned by the mean electrostatic potential, HSE06's valence-band top lies 0.49 eV below r²SCAN's, and its conduction-band bottom 0.11 eV above r²SCAN's, whose gap is 0.08 eV with the supercell's settings. Unless it is said below, a deep level stays put while those edges move, so its depth changes by that edge's shift.", "With r²SCAN, VASP also relaxed the states that are stable or nearly so in a larger supercell, of 140 atoms whose images lie 13.6 Å apart, and corrected them likewise. That changed their energies by +0.19 eV at 0 and +0.14 eV at −1. In that cell they and the perfect crystal were last relaxed with four k-points in place of one, which by itself changed their energies by up to 0.01 eV, except that a state with a trapped or a widely spread carrier kept one, and takes that change from a state without it. The results include those changes, while the structures and the relaxation that follows a capture are the first cell's. Any other charge takes the change of the nearest one that was repeated. Counting from the valence-band top, the first cell alone gave (0/−1) at 0.28 eV. Not all of that is settled. A still larger cell might move the formation energy by up to as much again, either way.", "At a charge of 0 the hole has a wide orbital made of the band's own states, so that hole's energy is counted from the valence-band top, and moves with it from r²SCAN to HSE06. It isn't clear whether one of its orbitals shifts with a band edge from r²SCAN to HSE06, which leaves its formation energy unsettled.", "At a charge of −1, with one unpaired electron and 42% of the atoms' spin on one N, it has 4 N at 2.29 to 2.32 Å, where In had 4 N at 2.16 Å. At a charge of 0, with two unpaired electrons and 66% of the atoms' spin on four N, it has 4 N at 2.31 Å, where In had 4 N at 2.16 Å.", "By these energies the crystal can't form from N₂ at 1000 K and 1 bar (−1.03 eV for N), so the growth that needs the least of that gas is taken, whether or not it is the best.", "The following capture's numbers are only for information, and aren't settled, since the energy of one of its two charges isn't. At a charge of 0 the defect can capture an electron from the conduction-band bottom, which frees 0.44 eV. The atoms then move, by 1.0 amu^½ Å in mass-weighted distance, and give 0.16 eV to phonons, so the emission peaks at 0.28 eV. Of that relaxation, 0.09 eV is the correction for the cell's size, mostly for the ions' polarisation beyond it. The motion and its forces are only those within the cell. They relax too little within the cell for the phonons' energy to be told from noise, but by a classical estimate the band is 0.21 eV wide at half its height at 300 K. As it came, that energy is 43 meV, for a Huang–Rhys factor of 3.7, which is only for information. The two states' parabolas cross 0.13 eV up, which is the classical barrier to capture without light. Any error in HSE06's gap passes into these energies.", "These numbers aren't settled, and are only for information. The charges that came out stable are 0 and −1. With the Fermi level at the valence-band top, the formation energy came out at 4.95 eV at a charge of 0 and 5.18 eV at −1. Counted from the valence-band top, the runs put the level (0/−1) at 0.24 eV. In mid-gap the formation energy came out at 4.84 eV.", "The chemical potentials rest on energies at 0 K in r²SCAN, by our DFT code, of the elements, the host and any competing phases, each relaxed within its symmetry and searched for lower magnetic states in small cells. Those phases were picked from lists of known and predicted crystals by earlier calculations and learned potentials' estimates, so one may have been missed. Unmeasured cells that seem to be only the host with a little of the guest weren't counted.", "The potentials depend on a compound of which our lists have no measured structure. If it isn't really so stable, the defect would usually cost less."], "on HSE06": ["Our DFT code then relaxed the perfect cell and three of the defect's structures in HSE06, on the same lattice. The perfect cell's atoms moved by up to 0.01 Å, which gained 0.00 eV, and the defect's structures were given the same moves beforehand. The valence-band top and the gap of 0.68 eV are HSE06's by our DFT code for the crystal's own cell, whose atoms were relaxed likewise, but on a k-mesh and with its symmetry kept. That hardly changed the gap.", "At each structure's end our DFT code searched for a lower electronic state, with the net spin free. The atoms were held in that search, so it can miss a state that is lower only once they have moved. For the states that count it found none more than 0.03 eV lower.", "With r²SCAN, VASP also relaxed the states that are stable or nearly so in a larger supercell, of 140 atoms whose images lie 13.6 Å apart, and corrected them likewise. That changed their energies by +0.19 eV at 0 and +0.14 eV at −1. In that cell they and the perfect crystal were last relaxed with four k-points in place of one, which by itself changed their energies by up to 0.01 eV, except that a state with a trapped or a widely spread carrier kept one, and takes that change from a state without it. HSE06 wasn't run in that cell, and its energies at those charges are given the same changes. Any other charge takes the change of the nearest one that was repeated.", "As the Fermi level rises through the gap, the defect's charge goes from 0 to −1. (0/−1) lies 0.56 eV above the valence-band top and 0.12 eV below the conduction-band bottom. No positive state was found to be stable in the gap.", "Counting from the valence-band top, the study from r²SCAN's energies, in the same gap, has (0/−1) at 0.24 eV. Not all of that study's levels are settled.", "At a charge of −1, with one unpaired electron and 69% of the atoms' spin on one N, it has 4 N at 2.31 to 2.42 Å, where In had 4 N at 2.16 Å. At a charge of 0, with two unpaired electrons and 69% of the atoms' spin on two N, it has 4 N at 2.32 to 2.44 Å, where In had 4 N at 2.16 Å.", "The defect's own relaxation in HSE06 gained 0.15 eV at 0, 0.08 eV at −1 and 0.02 eV at −2.", "The search can miss holes that are trapped on separate anions, and the hybrid was given a further start for them only where its notes say so, on one choice of atoms. So a state with several holes may lie lower than any here, by some tenths of an eV or more, which would move or add levels on the valence band's side."], "on DD-RSH-CAM": ["Our DFT code then relaxed the perfect cell and three of the defect's structures in DD-RSH-CAM, on the same lattice. The perfect cell's atoms moved by up to 0.01 Å, which gained 0.00 eV, and the defect's structures were given the same moves beforehand. The valence-band top and the gap of 0.68 eV are DD-RSH-CAM's by our DFT code for the crystal's own cell, whose atoms were relaxed likewise, but on a k-mesh and with its symmetry kept. That hardly changed the gap. DD-RSH-CAM's share of exact exchange falls from 100% at short range to 14% at long range, which is the inverse of the crystal's electronic permittivity, and is half way between at 0.4 Å.", "At each structure's end our DFT code searched for a lower electronic state, with the net spin free. The atoms were held in that search, so it can miss a state that is lower only once they have moved. For the states that count it found none more than 0.03 eV lower.", "With r²SCAN, VASP also relaxed the states that are stable or nearly so in a larger supercell, of 140 atoms whose images lie 13.6 Å apart, and corrected them likewise. That changed their energies by +0.19 eV at 0 and +0.14 eV at −1. In that cell they and the perfect crystal were last relaxed with four k-points in place of one, which by itself changed their energies by up to 0.01 eV, except that a state with a trapped or a widely spread carrier kept one, and takes that change from a state without it. DD-RSH-CAM wasn't run in that cell, and its energies at those charges are given the same changes. Any other charge takes the change of the nearest one that was repeated.", "The defect is neutral at every Fermi level, with no level found in the gap. No positive state was found to be stable in the gap. No negative state was found to be stable in the gap (though the crossing (0/−1) lies only 0.17 eV inside the conduction band).", "Counting from the valence-band top, the study from r²SCAN's energies, in HSE06's gap of 0.7 eV, has (0/−1) at 0.24 eV. That puts (0/−1) 0.44 eV below HSE06's conduction-band bottom. Not all of that study's levels are settled.", "At a charge of 0, with two unpaired electrons and 74% of the atoms' spin on two N, it has 4 N at 2.30 to 2.44 Å, where In had 4 N at 2.16 Å.", "The defect's own relaxation in DD-RSH-CAM gained 0.20 eV at 0, 0.10 eV at −1 and 0.02 eV at −2."]}, "run_times": ["HSE06 single point, with a search for lower states, in our DFT code (72 atoms): 21 s on one H200.", "HSE06 relaxation, with a search for lower states, in our DFT code, 4 runs (72 atoms): 12 to 30 s each on one H200.", "HSE06 band edges of the host in our DFT code (4 atoms): 7 s on 16 vCPUs (AMD EPYC).", "HSE06 relaxation of the host's own cell in our DFT code (4 atoms): 11 s on 8 vCPUs (AMD EPYC).", "DD-RSH-CAM single point, with a search for lower states, in our DFT code (72 atoms): 27 s on one H200.", "DD-RSH-CAM relaxation, with a search for lower states, in our DFT code, 4 runs (72 atoms): 18 to 62 s each on one H200.", "DD-RSH-CAM band edges of the host in our DFT code, 2 runs (4 atoms): 10 to 19 s each on 16 vCPUs (AMD EPYC, Intel Xeon).", "DD-RSH-CAM relaxation of the host's own cell in our DFT code (4 atoms): 12 s on 8 vCPUs (AMD EPYC).", "HSE06 single point of a reference in our DFT code, 2 runs (1 atoms): 16 to 24 s each on 8 vCPUs (AMD EPYC).", "r²SCAN single point, with a search for lower states, in our DFT code, 3 runs (72 atoms): 32 to 84 s each on 8 vCPUs (AMD EPYC).", "r²SCAN single point of a reference in our DFT code, 2 runs (1 atoms): 2 to 5 s each on 8 vCPUs (AMD EPYC)."]}